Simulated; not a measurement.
{"formula": "Tl3Mn2Cl2F5", "space_group": "I4/mmm", "property": "magnetic ground state among collinear orders", "method": {"name": "r²SCAN+U+rVV10 (U = 1.7 eV on Mn)", "program": "dft", "known_error": "On oxides and halides with a U in our tests, it told rightly whether a magnet has a net moment or is an antiferromagnet in 158 of 184, missed measured ordered moments by 0.3 μB on average, and gave an order to 10 of 11 that really have none. Its competing phases and elements may have used any of our builds. Put on one zero, their energies agreed within 0.13 meV per atom in nine of ten, but about one magnetic run in fifty ended in another state."}, "notes": ["The moments are spins alone, and a site's is that within a sphere whose radius is about 0.4 of its atom's shortest bond.", "The values with spin–orbit coupling rest on a further run, with no atom moved and the spins started along c. All the others leave it out.", "In our tests on five chlorides and bromides, the gap in r²SCAN with a U was up to 1.5 eV too narrow. We have tested no fluoride, whose gap may be several eV too narrow.", "With spin–orbit coupling a gap in r²SCAN+U+rVV10 is usually too narrow, so it needn't be nearer the real one than the gap without."], "caution": "Some of these results are doubtful; see the notes after them.", "values": {"magnetic_order": "antiferromagnetic", "kind_of_order_is_decided_in_this_method": true, "net_moment_μB_per_formula_unit": 0.0, "site_moments_μB": {"Mn": [4.2, -4.2]}, "with_spin_orbit": {"sizes_of_spin_moments_μB": {"Mn": 4.2}}, "without_it_on_the_same_k_points": {"sizes_of_spin_moments_μB": {"Mn": 4.2}}, "list_of_orders": [{"order": "the ground state's order (spins opposed in all of the Mn–Mn pairs at 4.16 Å, all at 4.31 Å and half at 8.39 Å)", "energy_meV_per_magnetic_atom": -21}, {"order": "spins opposed in none of the Mn–Mn pairs at 4.16 Å, all at 4.31 Å and half at 8.39 Å", "energy_meV_per_magnetic_atom": -15.5}, {"order": "spins opposed in all of the Mn–Mn pairs at 4.16 Å, half at 4.31 Å and half at 8.39 Å", "energy_meV_per_magnetic_atom": -13.7}, {"order": "spins opposed in none of the Mn–Mn pairs at 4.16 Å, half at 4.31 Å and half at 8.39 Å", "energy_meV_per_magnetic_atom": -8.2}, {"order": "parallel spins", "energy_meV_per_magnetic_atom": 0}]}, "structure": {"cell": {"a": 4.31, "c": 23.944}, "sites": [["Tl", "2a", 0, 0, 0], ["Tl", "4e", 0, 0, 0.1712], ["Mn", "4e", 0, 0, 0.4133], ["Cl", "4e", 0, 0, 0.3062], ["F", "2b", 0, 0, 0.5], ["F", "8g", 0, 0.5, 0.0846]], "relaxed_in": "r²SCAN+U+rVV10 (U = 1.7 eV on Mn)", "starting_structure": "a calculated one from the Alexandria database"}, "ground_state": {"method": "r²SCAN+U+rVV10", "program": "dft", "energy_above_hull_meV_per_atom": 17}, "notes_on_the_results": {"notes": ["By their coarse meshes of k-points, the list's energies can be several meV off.", "Spins are opposed in all of the Mn–Mn pairs at 4.15 Å and in all at 4.31 Å. The pairs that F bridges at over 140° are Mn–F–Mn at 4.15 Å (180°) and 4.31 Å (177°), all opposed.", "This is the lowest state found from eight collinear starts. The list's distances and energies, per Mn, are from rougher runs with fewer k-points, on the structure relaxed from parallel spins. With the two compared states relaxed and with the full k-points, this state lies 21 meV per Mn below parallel spins. The list leaves out further states, from −6.2 up."]}}